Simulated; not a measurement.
{"material": "amorphous W₄₉Ni₃₀N₂₁", "nominal_atomic_percent": {"N": 21.0, "Ni": 30.0, "W": 49.0}, "how_its_cells_were_made": "The learned potential PET-MAD-S 1.6 cooled 6 melts of about 100 atoms (starting temperature 3300 to 4100 K) at 74 to 90 K/ps, with its pressure corrected to DFT's, to 45% of their starting temperature, and then to 300 K in a few ps. VASP, in r²SCAN at one k-point, without spin, then relaxed each glass's atoms and volume at 0 K. Springs keep nitrogen atoms from pairing while a cell is hot, so a real melt might lose that nitrogen as gas. So fast a quench leaves more disorder than a real glass has, and the composition may really crystallise or unmix.", "cell": "Number 2 of 6. One cell's values scatter about the glass's.", "atoms_in_the_cell": {"N": 22, "Ni": 31, "W": 51}, "structure": {"method": "A learned potential's quench, relaxed in r²SCAN by VASP.", "cubic_cell_side_angstrom": 10.994, "positions_angstrom": {"N": [[2.19, 1.69, 7.22], [2.13, 0.57, 9.55], [9.66, 8.93, 6.38], [4.52, 2.9, 6.43], [4.52, 4.68, 1.74], [7.81, 4.07, 6.95], [9.69, 0.76, 7.51], [9.05, 2.77, 4.96], [6.55, 6.79, 6.68], [6.65, 5.95, 4.1], [10.17, 5.8, 8.93], [2.45, 9.43, 7.89], [7.89, 6.03, 1.01], [1.89, 4.71, 1.9], [0.48, 6.76, 6.68], [8.04, 7.76, 8.84], [5.26, 9.53, 6.1], [3.92, 3.03, 3.74], [5.16, 9.36, 8.82], [1.17, 3.21, 4.73], [8.57, 2.46, 2.28], [1.84, 4.45, 8.14]], "Ni": [[10.46, 2.31, 2.24], [5.25, 8.84, 0.56], [6.3, 0.62, 3.02], [0.72, 9.27, 8.95], [4.69, 6.65, 7.38], [3.6, 7.47, 3.36], [0.61, 8.36, 2.79], [3.54, 6.05, 5.4], [10.67, 6.21, 3.19], [9.59, 0.32, 1.01], [4.16, 0.02, 5.39], [0.07, 4.73, 1.16], [0.72, 1.13, 4.29], [10.04, 8.34, 4.6], [5.11, 0.15, 1.01], [4.14, 1.36, 7.59], [1.03, 0.45, 1.87], [4.7, 7.65, 9.53], [8.42, 6.6, 3.84], [10.24, 10.33, 3.18], [7.54, 3.42, 9.8], [8.34, 10.18, 7.51], [6.93, 3.05, 2.99], [9.66, 2.78, 10.83], [10.01, 6.11, 5.58], [2.13, 5.34, 3.65], [10.34, 2.36, 8.36], [9.05, 5.32, 10.49], [2.46, 8.12, 10.45], [6.49, 0.82, 7.91], [0.91, 2.6, 0.4]], "W": [[1.7, 6.67, 1.44], [6.47, 7.3, 2.39], [8.34, 1.82, 6.52], [10.28, 10.67, 5.9], [7.1, 7.29, 10.62], [5.11, 9.46, 3.0], [1.85, 9.91, 4.22], [5.64, 2.21, 4.91], [10.37, 3.99, 4.23], [0.26, 0.53, 10.18], [1.8, 10.86, 6.72], [2.92, 1.2, 0.43], [7.65, 4.35, 4.93], [6.45, 8.61, 7.63], [7.94, 9.33, 3.69], [3.54, 10.18, 9.65], [8.83, 4.45, 2.03], [2.89, 9.44, 1.58], [4.95, 4.93, 3.67], [8.66, 0.84, 9.49], [0.19, 6.98, 10.21], [1.89, 2.85, 2.73], [5.31, 4.96, 9.46], [0.45, 4.25, 9.66], [7.36, 5.87, 8.15], [1.19, 4.79, 6.14], [4.36, 6.57, 0.84], [2.35, 2.51, 9.11], [9.15, 9.21, 10.0], [5.86, 7.64, 5.08], [6.34, 4.62, 0.78], [5.21, 2.07, 10.0], [4.81, 2.57, 1.89], [7.31, 1.77, 0.78], [3.11, 4.02, 0.4], [3.48, 8.61, 5.91], [9.48, 7.37, 1.31], [0.33, 9.36, 0.59], [2.77, 5.78, 9.52], [3.45, 0.68, 3.12], [9.66, 4.56, 7.5], [7.55, 9.89, 1.23], [6.72, 10.71, 5.52], [8.65, 1.1, 3.81], [6.41, 10.55, 9.95], [6.12, 3.22, 7.56], [1.36, 7.24, 4.9], [3.62, 4.47, 7.22], [2.78, 2.28, 5.42], [2.03, 7.47, 7.73], [9.87, 7.65, 7.85]]}}, "density": {"method": "The volume that VASP's r²SCAN gave after the learned potential's quench.", "known_error": "Against 31 measured amorphous metals it was 3% high on average, and its root-mean-square error in a change was 9%.", "g_per_cm3": 14.4}, "resistivity": {"method": "Calculated by the Kubo–Greenwood formula, in r²SCAN without spin, by our plane-wave PAW DFT code, at 500 eV on a shifted 3×3×3 mesh. The formula's delta function is broadened to a half-width of 0.1 eV at 1/e of its height. The conductivity is averaged over the axes. The structure is VASP's relaxed one, with no thermal motion, so the temperature enters only by the Fermi function. Spin–orbit coupling, localisation beyond the cell, and a real sample's impurities, voids and surfaces are left out.", "known_error": "It narrowly missed our bar on 93 measured amorphous metals with under 40% of Mn, Fe and Co. It was about 10% low on average, and the root-mean-square error of the logarithm was 26% (32% among films), against 53% for one constant. By a split made afterwards, the 71 that are based on transition metals give 21% against 28%, with 83% of clearly different pairs in the right order, where our bar is 85%. All ten that measure over 300 µΩ cm came out at 0.4 to 0.7 of that. Only one of the 93 held nitrogen, and none was a boride or phosphide of an early transition metal.", "at_300_k_microohm_cm": 168.0, "at_other_broadenings_microohm_cm": {"0.05 eV": 175.0, "0.2 eV": 169.0, "0.4 eV": 167.0}, "notes_on_the_results": {"cautions": ["Among the checked alloys that were calculated at 100 to 200 µΩ cm, one constant did as well as this method (22%), so a small difference from another such alloy may not be real."]}}, "density_of_states": {"method": "Our sums over the same levels, in r²SCAN without spin, by our plane-wave PAW DFT code, each broadened by exp(−x²/s²) with s = 0.15 eV, and counting both spins.", "known_error": "It wasn't checked against measurements. A measured Sommerfeld coefficient is larger than the bare one, by the electrons' coupling to vibrations and spins.", "at_the_fermi_level_per_ev_and_atom": 0.62}, "run_times": ["r²SCAN ground state and Kubo–Greenwood sums in our DFT code (104 atoms): 254 s on 16 vCPUs (AMD EPYC)."]}